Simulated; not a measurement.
{"formula": "BaMgSe2", "space_group": "Pnma", "property": "effective masses", "method": {"name": "r²SCAN+rVV10 without spin–orbit coupling or phonons, as the bare bands' conductivity masses, averaged over each edge's carriers at 300 K", "program": "The DFT code and BoltzTraP2 26.3.1", "known_error": "In our tests against HSE06 with spin–orbit coupling, r²SCAN's mean masses were 8% off for the electrons of 12 semiconductors and 13% off for the holes of nine, which were mostly too light."}, "notes": ["A carrier's mass is the harmonic mean over directions.", "The distance to the next band is the least at one k-point, among the states within 0.1 eV of the edge.", "The remaining notes are on the crystal's structure and ground state.", "The gap in r²SCAN+rVV10 is typically 20 to 30% too narrow, by our tests."], "structure": {"cell": {"a": 7.407, "b": 4.364, "c": 13.894}, "sites": [["Ba", "4c", 0.1197, 0.25, 0.1394], ["Mg", "4c", 0.4067, 0.25, 0.8904], ["Se", "4c", 0.1307, 0.25, 0.7527], ["Se", "4c", 0.2111, 0.25, 0.4756]], "relaxed_in": "r²SCAN+rVV10", "starting_structure": "a calculated one from the Alexandria database"}, "values": {"electron_mass_mₑ": 0.48, "electron_masses_by_direction_mₑ": {"along b": 0.41, "along c": 0.48, "along a": 0.58}, "electron_density_of_states_mass_mₑ": 0.48, "effective_density_of_conduction_states_at_300_K_per_cm3": 8.2e+18, "conduction_bottom_at": "Γ", "distance_to_the_next_conduction_band_eV": 0.33, "hole_mass_mₑ": 0.63, "hole_masses_by_direction_mₑ": {"along a": 0.23, "along b": 2.3, "along c": 23}, "hole_density_of_states_mass_mₑ": 1.8, "effective_density_of_valence_states_at_300_K_per_cm3": 5.9e+19, "valence_top_at": "Γ", "distance_to_the_next_valence_band_eV": 0.0}, "ground_state": {"method": "r²SCAN+rVV10", "program": "dft", "energy_above_hull_meV_per_atom": 24, "magnetic_order": "none"}, "run_times": {"this_property": ["r²SCAN+rVV10 single point with band energies, 6 runs (16 atoms, 24 k-points): from 12 s (bands at 32 k-points) to 35 s (bands at 320 k-points) on 16 vCPUs (AMD EPYC), summing to 2.4 min.", "BoltzTraP2, band interpolation and Boltzmann transport (16 atoms, 5 bands, 608 irreducible k-points): 11 s on 4 vCPUs (AMD EPYC).", "Together these used 38 vCPU-minutes."]}}